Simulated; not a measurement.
{"formula": "Sr2GaNbO6", "space_group": "I4/m", "property": "point defect", "of": {"defect": "interstitial H"}, "method": {"name": "r²SCAN supercell at one k-point, searched from several starting structures in PBEsol, corrected for its size, and set against HSE06's band edges", "program": "VASP 6.6.1, with our DFT code for the band edges and the permittivity, and pydefect 0.10.1 for the correction", "known_error": "Hydrogen's levels were 0.07 eV from measured ones on average in eight semiconductors, though in wide gaps it came out deep where a shallow state is also seen; formation energies were 0.5 eV off for Schottky and Frenkel pairs, nearly all in halides, and a like calculation of neutral oxygen vacancies was 0.8 eV off."}, "notes": ["Charges from +1 to −1 were calculated, in a supercell of 60 atoms whose images lie 9.6 Å apart. There, at one mean-value k-point, away from Γ, VASP relaxed twelve defect structures with PBEsol, and then, with r²SCAN, the best at each charge that the defect held. A relaxation stops, often at its first step in the second functional, once it is predicted to gain under 4 meV more in the first or 8 meV in the second, and that gain is counted. One that runs out of steps may have up to 50 meV left. The size correction (after Kumagai and Oba) uses a static permittivity of 28 to 31 by axis.", "Only its likeliest places were calculated, so a lower one may have been missed. Only the nearest neighbours are listed, so longer bonds may be left out. In such a compound of Nb, HSE06's gap may be too wide as well as too narrow, and the levels' depths err with it. The edges' error also passes into the formation energies of charged states, and of those with a shallow or localised carrier.", "The remaining notes are on the crystal's structure and ground state.", "In a wide-gap oxide of Ti, V, Nb, Ta, Mo or W, the gap in r²SCAN is typically 0 to 15% below the measured edge of absorption, by our tests."], "structure": {"cell": {"a": 5.562, "c": 7.929}, "sites": [["Sr", "4d", 0, 0.5, 0.25], ["Ga", "2a", 0, 0, 0], ["Nb", "2b", 0, 0, 0.5], ["O", "4e", 0, 0, 0.2501], ["O", "8h", 0.2218, 0.2779, 0]], "relaxed_in": "r²SCAN", "starting_structure": "a calculated one from the Materials Cloud three-dimensional crystals database, as copied in the data set Massive Atomic Diversity"}, "values": {"host_band_gap_eV": 4.96, "stable_charges": [1, -1], "transition_levels": [{"charges": "+1/-1", "above_valence_band_eV": 3.87, "below_conduction_band_eV": 1.09}], "formation_energy_with_fermi_level_at_valence_band_top_eV": {"+1": -1.31, "-1": 6.42}, "formation_energy_with_fermi_level_in_mid_gap_eV": 1.16, "growth_for_these_energies": {"favours_the_defect": "most", "chemical_potentials_from_elements_at_0_K_eV": {"H": -0.71}, "in_equilibrium_with": ["H₂ gas at 1000 K and 1 bar"]}}, "ground_state": {"method": "r²SCAN", "program": "our DFT code", "energy_above_hull_meV_per_atom": 0, "magnetic_order": "none"}, "notes_on_the_results": {"notes": ["Aligned by the mean electrostatic potential, HSE06's valence-band top lies 0.75 eV below r²SCAN's, and its conduction-band bottom 0.35 eV above r²SCAN's, whose gap is 3.86 eV with the supercell's settings. Unless it is said below, a deep level stays put while those edges move, so its depth changes by that edge's shift.", "The level (+1/−1) takes more than one electron at once (negative U), and there the charge 0 lies 0.14 eV higher with its electron self-trapped (and its self-interaction taken out).", "At a charge of +1, it has 1 O at 0.98 Å. At a charge of −1, it has 1 Nb at 1.77 Å, 2 O at 2.03 to 2.13 Å and 2 Sr at 2.27 Å.", "The following capture's numbers are only for information, and aren't settled, since one of its two states is never stable. At a charge of 0 the defect can capture a hole from the valence-band top, which frees 4.00 eV. The atoms then move, by 1.9 amu^½ Å in mass-weighted distance, and give 0.93 eV to phonons, so the emission peaks at 3.07 eV. Of that relaxation, 0.38 eV is the correction for the cell's size, mostly for the ions' polarisation beyond it. The motion and its forces are only those within the cell. By the forces that set off that motion, the phonons' mean energy is 84 meV, and so the Huang–Rhys factor is 11. That makes the band 0.66 eV wide at half its height in the cold, and 0.69 eV at 300 K. The two states' parabolas cross 2.5 eV up, which is the classical barrier to capture without light. Any error in HSE06's gap passes into these energies. This capture is at the level (+1/0), 4.00 eV above the valence-band top and 0.95 eV below the conduction-band bottom. That isn't among the levels above, since the state at a charge of 0 misses being stable by 0.14 eV where it comes nearest. In that state the electron traps itself. 76% of its orbital is on one Nb, with 12% in all on two O nearby. The Nb's 6 bonds to O, of 1.90 to 2.17 Å, change by between −0.01 and +0.10 Å.", "With the Fermi level at the valence-band top, the formation energy is 2.69 eV at a charge of 0. By these runs that charge is never stable.", "H₂ is taken as no richer than at 1000 K and 1 bar, and all else is at 0 K. Steam and hydrogen's other gaseous compounds are counted only as solids at 0 K, so in a crystal that hydrogen reduces easily the true formation energy is higher. With the Fermi level less than 1.31 eV above the valence-band top its energy is below zero, so it would form until it had pushed the Fermi level back."]}, "run_times": {"this_property": ["Our DFT code, r²SCAN single point (10 atoms, 4×4×4 k-mesh): 7 s on 4 vCPUs (AMD EPYC).", "Our DFT code, HSE06 single point with band energies (10 atoms, 4×4×4 k-mesh, bands at 4 k-points): 27 s on 16 vCPUs (AMD EPYC).", "Our DFT code, r²SCAN single point with band energies (10 atoms, 6×6×6 k-mesh, bands at 4 k-points): 10 s on 4 vCPUs (AMD EPYC).", "Our DFT code, r²SCAN DFPT Γ-point phonons, permittivity and Born charges with their ground state (10 atoms, 4×4×4 k-mesh, further k-points of its own for the field's response): 14 s on 16 vCPUs (AMD EPYC).", "pydefect, finite-size charge corrections, 16 runs: 1 to 3 s each on 4 vCPUs (AMD EPYC), summing to 35 s.", "Its runs, timed or not, include those on the perfect crystal, and any on an element, but not those behind its hull of competing phases."]}}